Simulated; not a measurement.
{"formula": "Ca2RuZn6", "space_group": "P-3m1", "property": "electric field gradients and quadrupole couplings", "method": {"name": "r²SCAN", "program": "dft", "known_error": "In our tests on 74 crystals, 83 quadrupole couplings of various elements lay typically 10% from the measured ones, and within 25% four times in five, though small ones can be far off."}, "notes": ["The gradients are for atoms at rest. Vzz is the tensor's principal value of largest size. A coupling is the size of eQVzz/h, for the isotope's tabulated quadrupole moment Q (Stone, IAEA, INDC(NDS)-0833, 2021)."], "caution": "Some of these results are doubtful; see the notes after them.", "structure": {"cell": {"a": 5.655, "c": 5.823}, "sites": [["Ca", "2d", "1/3", "2/3", 0.1389], ["Ru", "1a", 0, 0, 0], ["Zn", "6i", 0.1733, 0.8267, 0.671]], "relaxed_in": "r²SCAN", "starting_structure": "a calculated one from the Alexandria database"}, "values": {"sites": {"Ca": {"Vzz_1e21_V_per_m2": 1.67, "asymmetry": 0.0, "isotope": "43Ca", "quadrupole_coupling_size_MHz": 1.65, "highest_NQR_line_MHz": 0.353}, "Ru": {"Vzz_1e21_V_per_m2": 1.15, "asymmetry": 0.0, "isotope": "101Ru", "quadrupole_coupling_size_MHz": 12.8, "highest_NQR_line_MHz": 3.83}, "Zn": {"Vzz_1e21_V_per_m2": -4.46, "asymmetry": 0.05, "Vzz_axis": "towards a neighbouring Ru", "isotope": "67Zn", "quadrupole_coupling_size_MHz": 13.2, "highest_NQR_line_MHz": 3.95}}}, "ground_state": {"method": "r²SCAN", "program": "dft", "energy_above_hull_meV_per_atom": 43, "magnetic_order": "none"}, "notes_on_the_results": {"notes": ["Among the atoms of Zn, Vzz lies along 3 different directions.", "At Ca and Ru, a coarser mesh of k-points may change the gradient by up to a quarter, or by 0.04 × 10²¹ V/m² where it is small."]}, "run_times": {"this_property": ["r²SCAN single point with electric field gradients, 2 runs (9 atoms): 10 s (11×11×11 k-mesh) and 22 s (3,150 k-points) on 16 vCPUs (AMD EPYC)."]}}